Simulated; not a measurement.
{"formula": "SrGaGe", "space_group": "P6_3/mmc", "property": "relaxed structure and formation energy", "method": {"name": "r²SCAN", "program": "dft", "known_error": "On alloys and other crystals with few anions or none in our tests, it missed measured formation enthalpies by 0.05 eV per atom and volumes by 1.5% on average. Its competing phases and elements may have used one too. Put on one zero, their energies agreed within 0.13 meV per atom in nine of ten, but about one magnetic run in fifty ended in another state."}, "notes": ["A learned potential took the relaxation's first steps, and DFT finished it. No distortion of lower symmetry was looked for, except any that an order of spins or orbitals brings, so the crystal may be unstable against one.", "The hull is built from a list of measured and predicted phases of these elements, in the same method. Most of those were relaxed by a learned potential and then loosely by DFT, which in a few left the potential's cell as it was.", "The states at the Fermi level are averaged over about 0.1 eV.", "A label such as Sr1 counts that element's sites, in the structure's order."], "caution": "Some of these results are doubtful; see the notes after them.", "structure": {"cell": {"a": 4.256, "c": 19.039}, "sites": [["Sr", "2a", 0, 0, 0], ["Sr", "2b", 0, 0, 0.25], ["Ga", "4f", "1/3", "2/3", 0.1437], ["Ge", "4f", "1/3", "2/3", 0.6122]], "relaxed_in": "r²SCAN", "before_relaxation": {"source": "a calculated one from the Materials Project", "space_group": "P6_3/mmc", "cell": {"a": 4.254, "c": 19.042}, "sites": [["Sr", "2a", 0, 0, 0], ["Sr", "2b", 0, 0, 0.25], ["Ga", "4f", "1/3", "2/3", 0.1429], ["Ge", "4f", "1/3", "2/3", 0.6123]]}}, "values": {"formation_energy_eV_per_atom": -0.636, "energy_above_hull_meV_per_atom": 0, "cohesive_energy_eV_per_atom": 3.47, "band_gap_eV": 0.0, "states_at_fermi_level_per_eV_per_atom": 0.33, "unenhanced_sommerfeld_coefficient_mJ_per_K2_per_mol_of_atoms": 0.78, "density_g_per_cm3": 5.11, "volume_Å3_per_atom": 24.89, "magnetic_order": "none", "dimensions_of_bonding": 3, "is_polar": false, "nearest_neighbours_Å": {"Ga–Ge": 2.53, "Sr–Ga": 3.18, "Sr–Ge": 3.26}, "neighbours": {"Sr1": "6 Ge at 3.26 Å and 6 Ga at 3.68 Å", "Sr2": "6 Ga at 3.18 Å and 6 Ge at 3.60 Å", "Ga": "3 Ge at 2.53 Å and 6 Sr (3 at 3.18 and 3 at 3.68 Å)", "Ge": "3 Ga at 2.53 Å and 6 Sr (3 at 3.26 and 3 at 3.60 Å)"}, "lowest_mixture_of_other_formulas": [{"formula": "Sr3Ga4Ge2", "space_group": "C2/m", "share_of_atoms": 0.75, "formation_energy_eV_per_atom": -0.642, "structure_is_from": "Alexandria"}, {"formula": "SrGe2", "space_group": "P-3m1", "share_of_atoms": 0.25, "formation_energy_eV_per_atom": -0.572, "structure_is_from": "the Materials Project"}], "energy_above_that_mixture_meV_per_atom": -11}, "notes_on_the_results": {"notes": ["The formation energy is relative to fcc Sr (ferromagnetic in r²SCAN, unlike the real metal; the moments lower it by about 8 meV per atom), α-Ga and diamond Ge.", "Learned potentials relaxed some other structures of this formula and put them higher, and DFT didn't calculate them, so one may still be lower. The nearest is in space group P-6m2, and is estimated to lie about 25 meV per atom higher.", "The relaxed crystal is itself among the listed phases, one from the Materials Project, and the Materials Project or the COD lists a sample in its space group.", "No moments survive from a start with parallel spins."]}, "run_times": {"relaxation_and_ground_state": ["r²SCAN single point, 4 runs (12 atoms): from 8 s (128 k-points, light settings) to 16 s (432 k-points) on 4 vCPUs (AMD EPYC), summing to 53 s.", "r²SCAN relaxation (12 atoms, 162 k-points, 6 steps): 13 s on 16 vCPUs (AMD EPYC).", "r²SCAN single point with band energies (12 atoms, 162 k-points, bands at 96 k-points): 9 s on 16 vCPUs (AMD EPYC).", "Together these used 9.4 vCPU-minutes."]}}